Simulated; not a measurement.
{"material": "amorphous Hf₅₇Si₂₇Al₁₁Zr₅ oxide", "family": "amorphous high-κ oxides", "design": {"base": "Hf", "second": "Si", "second_percent": 27, "third": "Al", "third_percent": 11, "fourth": "Zr", "fourth_percent": 5, "nitrogen": 0}, "nominal_atomic_percent": {"Al": 3.74, "Hf": 19.35, "O": 66.04, "Si": 9.17, "Zr": 1.7}, "method": "One cell of this glass, which learned potentials quenched from the melt and DFT then relaxed. One cell's values scatter about the glass's. Springs kept the hot anions from pairing. So fast a quench leaves more disorder than a real glass has, and the composition may really crystallise or unmix. VASP then calculated the cells in r²SCAN+rVV10 at one k-point, without spin. A cell counts as relaxed if no force is over 0.15 eV/Å. A learned potential proposes how the ions follow a strain or a field, and directions in which it slides are pinned. That can leave one cell's modulus a fifth too high. The moduli are Voigt's averages, an upper bound. Neighbours are counted within 1.32 times the cation's usual distance to its three nearest anions, and their means are over the cations. The mean bond length averages each kind of bond's median. The formation energy is from the elements' crystals and molecules, whose runs had their own cutoff and k-meshes, with no correction. The electrons' responses are plain r²SCAN's. The spectrum is of independent electrons on a finer mesh, with the empty bands raised by HSE06's shift. Tauc's line is fitted where α is 30,000 to 200,000 per cm, and no gap is given where it ends well below the cells' lowest transitions. The index is at 633 nm, from ε∞ in a finite field, with that spectrum's dispersion.", "check_against_measurements": {"summary": "Against measurements on dense films and bulk glasses of oxides and oxynitrides, this method's mean error, and its root-mean-square error in a change, were: density 1% low and 5% (45 cases); Young's modulus 18% low and 21% (29 cases); index 1% high and 3% (34 cases); dielectric constant κ 3% low and 37% (76 cases); Tauc gap 13% low and 23% (31 cases, and 1 with no value). Over amorphous materials of all sorts, they were 1% high and 2% for 50 bond lengths, and 1% high and 13% for 53 coordination numbers. No formation energy or thermal conductivity was compared.", "properties": {"density": {"bar": "met", "least_change_taken_as_resolved": "12%"}, "Young's modulus": {"bar": "missed, with an error in a change of 21% (23% among films), against a bar of 11% and 64% for predicting no change", "least_change_taken_as_resolved": "26%"}, "refractive index": {"bar": "missed, with an error in a change of 4.1% among films, against a bar of 3.5% and 19% for predicting no change", "least_change_taken_as_resolved": "7%"}, "dielectric constant κ": {"bar": "missed, with an error in a change of 37% (45% among films), against a bar of 15% and 90% for predicting no change", "least_change_taken_as_resolved": "57%"}, "Tauc gap": {"bar": "missed, with an error in a change of 23%, against a bar of 9% and 39% for predicting no change", "least_change_taken_as_resolved": "26%"}, "mean bond length": {"bar": "missed, with an error in a change of 2.7% among films, against a bar of 2% and 22% for predicting no change", "least_change_taken_as_resolved": "4%"}, "mean coordination number": {"bar": "missed, with an error in a change of 13% (15% among films), against a bar of 10% and 69% for predicting no change", "least_change_taken_as_resolved": "17%"}}}, "atoms_in_the_cell": {"Al": 4, "Hf": 19, "O": 66, "Si": 9, "Zr": 2}, "density_g_per_cm3": 6.452, "youngs_modulus_gpa": 133.035, "mean_coordination": 5.382, "mean_bond_length_angstrom": 1.971, "formation_energy_ev_per_atom": -3.432, "static_dielectric_constant": 11.62, "refractive_index": 1.872, "tauc_gap_ev": 5.801, "bulk_modulus_gpa": 111.304, "shear_modulus_gpa": 51.136, "electronic_dielectric_constant": 3.42, "hse06_gap_between_levels_at_gamma_ev": 5.546, "failures": [], "structure_from_the_learned_potential": {"cubic_cell_side_angstrom": 10.893, "positions_angstrom": {"Al": [[10.518, 5.193, 1.711], [3.715, 5.835, 10.583], [8.745, 5.753, 7.767], [2.773, 8.447, 1.471]], "Hf": [[5.836, 6.504, 7.726], [0.304, 7.77, 3.16], [0.096, 3.142, 6.578], [10.181, 2.616, 3.133], [9.046, 10.848, 7.037], [7.645, 3.227, 6.497], [2.936, 5.597, 3.222], [2.762, 8.536, 8.951], [8.021, 7.774, 2.371], [3.647, 0.527, 10.818], [6.033, 9.138, 5.576], [3.248, 0.619, 6.937], [4.521, 3.384, 1.515], [4.576, 2.903, 5.184], [2.899, 3.409, 8.81], [8.26, 10.421, 3.771], [2.536, 8.386, 5.383], [4.367, 0.008, 3.269], [8.993, 0.282, 0.711]], "O": [[0.04, 3.511, 4.738], [1.545, 9.926, 4.496], [4.035, 5.274, 7.619], [10.714, 1.272, 0.454], [4.664, 1.378, 1.65], [2.886, 6.051, 5.288], [3.638, 3.625, 3.365], [5.014, 10.539, 6.944], [6.34, 3.77, 2.234], [4.418, 7.942, 8.089], [7.014, 2.695, 8.363], [10.771, 5.695, 0.099], [2.003, 7.129, 7.308], [7.346, 5.836, 3.61], [0.406, 3.476, 1.546], [8.915, 1.096, 2.618], [4.064, 9.849, 9.625], [9.63, 8.971, 3.364], [6.565, 8.544, 10.197], [7.682, 10.332, 5.758], [6.735, 8.431, 7.388], [10.362, 9.56, 7.632], [8.213, 3.33, 4.314], [9.47, 4.302, 7.033], [1.046, 3.106, 9.682], [5.668, 7.031, 5.657], [9.717, 6.742, 2.255], [9.89, 9.629, 10.653], [7.682, 6.437, 9.088], [2.409, 9.602, 7.096], [7.134, 5.089, 7.077], [3.226, 7.575, 0.012], [4.798, 6.432, 3.251], [2.417, 1.987, 0.658], [10.512, 6.083, 8.445], [3.566, 9.99, 1.565], [5.373, 6.181, 9.901], [6.198, 10.832, 3.749], [5.612, 4.579, 4.999], [9.327, 1.901, 6.912], [7.903, 1.6, 10.685], [7.233, 6.634, 0.942], [3.454, 5.203, 1.318], [4.199, 9.237, 4.615], [1.662, 4.4, 7.157], [3.619, 2.706, 6.908], [5.559, 0.856, 9.846], [0.785, 7.86, 9.668], [7.895, 9.728, 1.72], [0.596, 7.631, 5.169], [9.021, 7.062, 6.611], [7.139, 8.474, 4.0], [3.672, 1.077, 4.811], [2.484, 7.748, 3.109], [3.04, 1.351, 8.878], [0.936, 5.739, 2.855], [2.174, 5.589, 9.566], [0.956, 8.656, 1.32], [9.982, 0.088, 5.069], [0.737, 1.27, 3.443], [9.034, 4.227, 2.185], [6.222, 2.092, 5.721], [4.152, 3.818, 10.299], [1.206, 1.205, 6.157], [1.743, 10.075, 10.207], [7.622, 0.115, 8.564]], "Si": [[0.897, 2.463, 0.302], [6.775, 6.957, 10.354], [6.997, 1.468, 9.366], [7.653, 4.256, 3.083], [0.625, 6.15, 9.714], [0.503, 9.178, 10.713], [0.687, 0.384, 4.78], [5.852, 6.037, 4.371], [2.663, 5.677, 6.858]], "Zr": [[5.87, 9.705, 8.74], [10.71, 7.722, 7.067]]}}, "structure_relaxed_by_dft": {"cubic_cell_side_angstrom": 10.87, "positions_angstrom": {"Al": [[10.49, 5.179, 1.706], [3.713, 5.807, 10.556], [8.731, 5.745, 7.74], [2.768, 8.409, 1.464]], "Hf": [[5.829, 6.496, 7.708], [0.305, 7.745, 3.143], [0.103, 3.117, 6.598], [10.161, 2.625, 3.138], [9.028, 10.822, 7.033], [7.64, 3.227, 6.481], [2.927, 5.574, 3.219], [2.758, 8.521, 8.929], [8.004, 7.762, 2.374], [3.639, 0.514, 10.798], [6.016, 9.127, 5.567], [3.233, 0.615, 6.927], [4.486, 3.361, 1.5], [4.563, 2.886, 5.168], [2.907, 3.406, 8.782], [8.249, 10.398, 3.776], [2.54, 8.362, 5.377], [4.347, 10.859, 3.259], [8.961, 0.292, 0.725]], "O": [[0.04, 3.494, 4.756], [1.568, 9.913, 4.484], [4.032, 5.259, 7.608], [10.696, 1.259, 0.436], [4.654, 1.361, 1.659], [2.878, 6.037, 5.277], [3.624, 3.607, 3.353], [5.001, 10.516, 6.933], [6.311, 3.754, 2.23], [4.408, 7.938, 8.036], [6.993, 2.714, 8.348], [10.756, 5.692, 0.102], [1.996, 7.108, 7.3], [7.326, 5.824, 3.605], [0.397, 3.467, 1.534], [8.91, 1.092, 2.623], [4.066, 9.817, 9.615], [9.618, 8.961, 3.334], [6.558, 8.521, 10.172], [7.668, 10.31, 5.756], [6.733, 8.419, 7.375], [10.354, 9.552, 7.64], [8.204, 3.322, 4.299], [9.458, 4.286, 7.042], [1.038, 3.097, 9.642], [5.643, 7.026, 5.644], [9.689, 6.72, 2.257], [9.852, 9.602, 10.647], [7.676, 6.413, 9.068], [2.4, 9.582, 7.079], [7.127, 5.098, 7.027], [3.221, 7.548, 0.003], [4.783, 6.433, 3.23], [2.428, 2.008, 0.652], [10.491, 6.076, 8.42], [3.55, 9.956, 1.558], [5.361, 6.174, 9.876], [6.175, 10.794, 3.762], [5.575, 4.575, 4.988], [9.304, 1.892, 6.891], [7.883, 1.63, 10.68], [7.224, 6.605, 0.946], [3.43, 5.191, 1.316], [4.19, 9.199, 4.59], [1.661, 4.389, 7.148], [3.617, 2.702, 6.898], [5.54, 0.87, 9.83], [0.788, 7.85, 9.643], [7.861, 9.717, 1.722], [0.6, 7.629, 5.152], [9.002, 7.06, 6.583], [7.143, 8.456, 4.009], [3.661, 1.063, 4.807], [2.479, 7.718, 3.099], [3.031, 1.344, 8.862], [0.927, 5.711, 2.858], [2.175, 5.578, 9.536], [0.958, 8.629, 1.308], [9.969, 0.079, 5.066], [0.739, 1.273, 3.429], [9.009, 4.218, 2.167], [6.213, 2.086, 5.71], [4.153, 3.831, 10.275], [1.204, 1.201, 6.153], [1.736, 10.069, 10.177], [7.613, 0.135, 8.56]], "Si": [[0.894, 2.461, 0.289], [6.77, 6.93, 10.336], [6.979, 1.49, 9.357], [7.628, 4.248, 3.067], [0.627, 6.142, 9.689], [0.496, 9.167, 10.687], [0.694, 0.383, 4.767], [5.83, 6.03, 4.36], [2.657, 5.662, 6.846]], "Zr": [[5.871, 9.694, 8.725], [10.691, 7.718, 7.046]]}}, "run_times": ["melt and quench on the learned potential PET-MAD-S 1.6 (with VASP's single points, to correct its pressure), 6 runs (97 to 101 atoms): 5,949 to 7,684 s each on 4 vCPUs (AMD EPYC, Intel Xeon).", "r²SCAN+rVV10 relaxation in VASP, 6 runs (97 to 101 atoms): 318 to 932 s each on 16 vCPUs (AMD EPYC, Intel Xeon).", "r²SCAN response to a field in VASP, 4 runs (100 atoms): 1,250 to 2,279 s each on 16 vCPUs (AMD EPYC).", "r²SCAN+rVV10 force constants in VASP, 4 runs (100 atoms): 507 to 831 s each on 16 vCPUs (AMD EPYC, Intel Xeon).", "r²SCAN+rVV10 elastic constants in VASP, 6 runs (97 to 101 atoms): 1,000 to 1,207 s each on 16 vCPUs (AMD EPYC).", "HSE06 levels in VASP, 4 runs (100 atoms): 198 to 226 s each on 16 vCPUs (AMD EPYC, Intel Xeon).", "r²SCAN optical spectrum in VASP, 4 runs (100 atoms): 444 to 969 s each on 16 vCPUs (AMD EPYC, Intel Xeon)."]}